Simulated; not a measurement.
{"step": "cyclo[CH(SiH3)CHCHCHCH]* → cyclo[CH(SiH2)CHCHCHCH]* + H*", "face": "MnP-type RhSi(011)", "about": "Part of a network of reactions for the thermal atomic layer deposition of RhSi on itself. The slab was cut from the crystal at rev-vdW-DF2's lattice (a = 5.570, b = 3.107, c = 6.393 Å), and is 7.0 Å thick, with its lowest 50% of atoms held and Si outermost. In rev-vdW-DF2 it had the lowest surface energy of 38 endings of 9 low-index faces that aren't polar, each in its smallest cell, at chemical potentials midway between those of the film's equilibria with its two neighbouring solids. In rev-vdW-DF2's tests of this slab with Cl, CO and an adatom, a finer k-mesh than the energies' moved an energy of adsorption by up to 0.02 eV (1.2%), and more held layers by 0.05 eV (3.8%), where the percentages are of those energies' mean size. The film is taken to be this form of the crystal, though it may grow in another, or be amorphous.", "method": "Plane-wave PAW DFT in our DFT code. rev-vdW-DF2 made the structures and vibrations, from starts that learned potentials proposed, and r²SCAN+rVV10, optB88-vdW and RPBE are single points on those structures. optB88-vdW is close kin to rev-vdW-DF2, so their agreement shows little, and RPBE has no dispersion, so it binds large fragments too weakly. A star marks what is adsorbed. Each fragment is alone in its cell on a clean face, where a film that grows is crowded and rough. Energies are electronic, with no zero-point energy unless they say so. The slab is Rh48Si48, with its lowest 48 atoms held, in a cell of 1.58 nm² by 25 Å, with a dipole correction. Its k-mesh is 2×2 shifted for structures and 2×2 shifted for energies, which are extrapolated from a Gaussian smearing of 0.2 eV. Each energy had a search for lower electronic states. rev-vdW-DF2's also tested for a magnet, and the other methods have spin only where it found one. Wavenumbers are with the slab held still, so by the reduced mass the stretch of a bond to one of its atoms is too low, by up to about half where that atom is much the lighter. Reactants and products are each at their lowest found, and apart, from runs that aren't among those timed here. For a metal complex that any cycle doses, a whole silane, H2, O2, O3 and N2O, that is only among the forms in which it lands from the gas. Free molecules and solids were relaxed in rev-vdW-DF2 too, in cells and meshes of their own, and each method has one cutoff for them and the slab. Atoms count as bonded within 1.22 times the sum of their covalent radii plus 0.1 Å, and hollows of different stacking aren't told apart.", "search": "The learned potential PET-MAD began 18 scans and 40 guesses with the bonds half made, and refined the lowest, which it also tried at 24 other places. Another learned potential climbed from 32 copies of the lowest tops. DFT tried 3 of the lowest paths, and a lower one may exist. Moves between sites and conformers are taken to be faster than the step. One calculator jumped between all these structures, which is the likely cause of any warning on its trajectory's energy.", "known_errors": ["Against 15 barriers of small molecules on Ru, Rh, Ir and NiAl, derived from measurements (three are those of functionals that match molecular beams, one of them RPBE), the mean absolute error was 0.41 eV (46% of the mean size) in rev-vdW-DF2, 0.50 (55%) in r²SCAN+rVV10, 0.35 (39%) in optB88-vdW and 0.16 (18%) in RPBE. On average rev-vdW-DF2 put the 7 from the gas 0.56 eV (77%) too low, the 5 splittings on the surface 0.29 eV (31%) too low and the 3 recombinations 0.28 eV (22%) too high. In rev-vdW-DF2, 29 differences between them of over 0.2 eV (0.87 on average) were 58% off, and 86% had the right sign. So rev-vdW-DF2 missed our pass mark (0.2 eV and 25%, with differences under 50% off and 85% right in sign). RPBE met it. Trends between faces are barely tested. No measured case had a halogen, a precursor or a large ligand, or was on Mo or a silicide.", "A random 162 steps were searched again on PET-MAD alone, about three times as hard and from another seed. In rev-vdW-DF2 its top was over 0.1 eV lower (about 14% of a typical barrier) in 24, and that much higher in 11. Only 10 of the lower ones were converged saddles that lead to the products, and those were at most 0.5 eV lower.", "As a test of the program alone, VASP made r²SCAN+rVV10 single points on the same structures for 1099 steps of smaller fragments without spin. Its barriers differed from our DFT code's by a mean 0.004 eV (0.6% of their mean size), and by at most 0.03."], "outcome": "The top is a saddle that was converged on DFT's forces, with a negative curvature along its mode. DFT relaxations from its two sides gave the structures before and after it. Those could stop at 0.05 eV/Å, so either may be a shelf and no true minimum.", "top_above_the_reactants_eV": {"rev-vdW-DF2": 0.11, "r²SCAN+rVV10": 0.11, "optB88-vdW": 0.12, "RPBE": 0.14, "range": "0.03 eV, 25% of their mean size (0.01 eV without RPBE)"}, "top_above_the_free_molecule_eV": {"rev-vdW-DF2": -1.72, "r²SCAN+rVV10": -1.98, "optB88-vdW": -1.53, "RPBE": -0.04, "range": "1.94 eV, 147% of their mean size (0.45 eV without RPBE)", "signs": "agree"}, "reaction_energy_eV": {"rev-vdW-DF2": -1.01, "r²SCAN+rVV10": -1.11, "optB88-vdW": -1.06, "RPBE": -1.1, "range": "0.10 eV, 9% of their mean size (0.10 eV without RPBE)", "signs": "agree"}, "rates": {"about": "By transition-state theory, at kT/h over the highest in free energy of the top and the two sides, with no tunnelling, diffusion or count of equivalent paths. Where two fragments meet, a constant is per site, and is to be multiplied by both coverages. The adsorbate's atoms vibrate harmonically on a rigid slab, with imaginary modes and those under 50 cm⁻¹ raised to that, which understates the entropy of what is loosely bound.", "°C": [200, 300, 400], "forward": {"rev-vdW-DF2_zero_point_change_to_the_top_eV": -0.04, "rev-vdW-DF2_prefactor_over_the_top_at_300_°C_per_s": "9.8e+12", "log10_rate_constant_per_s": {"rev-vdW-DF2": [12.1, 12.3, 12.5], "r²SCAN+rVV10": [12.1, 12.3, 12.5], "optB88-vdW": [12.0, 12.2, 12.4], "RPBE": [11.8, 12.1, 12.3], "range": [0.3, 0.2, 0.2], "range_without_RPBE": [0.1, 0.1, 0.1]}}, "backward": {"rev-vdW-DF2_zero_point_change_to_the_top_eV": -0.04, "rev-vdW-DF2_prefactor_over_the_top_at_300_°C_per_s": "1.2e+13", "log10_rate_constant_per_s": {"rev-vdW-DF2": [1.5, 3.6, 5.0], "r²SCAN+rVV10": [0.5, 2.7, 4.3], "optB88-vdW": [0.9, 3.1, 4.6], "RPBE": [0.3, 2.6, 4.2], "range": [1.2, 1.0, 0.8], "range_without_RPBE": [1.0, 0.9, 0.7]}}, "from_the_gas": {"about": "Of an ideal gas that is trapped at every collision, and then either leaves or takes this step, on 15 sites a nm².", "collisions_per_site_and_s_at_10_Pa": [8200.0, 7500.0, 6900.0], "log10_chance_per_collision": {"rev-vdW-DF2": [0.0, 0.0, 0.0], "r²SCAN+rVV10": [0.0, 0.0, 0.0], "optB88-vdW": [0.0, 0.0, 0.0], "RPBE": [-5.9, -6.0, -6.0], "range": [5.9, 6.0, 6.0], "range_without_RPBE": [0.0, 0.0, 0.0]}}}, "in_rev-vdW-DF2": {"apart": {"cyclo[CH(SiH3)CHCHCHCH]*": "Si to 1 Rh; H to 2 Rh; C to 1 Si (×2); C to 1 Rh (×2)", "H*": "H to 1 Si", "cyclo[CH(SiH2)CHCHCHCH]*": "Si to 2 Rh; C to 1 Si (×2); C to 1 Rh"}, "along_the_path": {"before": {"eV_against_the_top_on_the_structures_mesh": -0.11, "parting_Si1–H2_Å": 1.89, "bonded": "Si to 1 Rh; H to 2 Rh; C to 1 Si (×2); C to 1 Rh (×2)"}, "top": {"eV_against_the_top_on_the_structures_mesh": 0.0, "parting_Si1–H2_Å": 2.01, "bonded": "Si to 1 Rh; H to 1 Rh; C to 1 Si (×2); C to 1 Rh (×2)"}, "after": {"eV_against_the_top_on_the_structures_mesh": -0.07, "parting_Si1–H2_Å": 2.3, "bonded": "Si to 1 Rh; H to 1 Rh; C to 1 Si (×2); C to 1 Rh (×2)"}}, "at_the_top": {"bonds_to_the_slab_Å": {"Si1–Rh(s)": [2.45], "H2–Rh(s)": [1.63], "C7–Si(s)": [1.93], "C9–Rh(s)": [2.37], "C11–Rh(s)": [2.38], "C13–Si(s)": [1.96]}, "own_bonds_Å": {"Si1–H3": 1.5, "Si1–H4": 1.5, "Si1–C5": 1.9, "C5–C7": 1.56, "C7–C9": 1.51, "C9–C11": 1.4, "C5–C13": 1.56, "C11–C13": 1.51}, "bader_charge_e": -1.05, "bader_charges_e": {"Si1": 2.15, "C5": -0.6, "C7": -0.58, "C9": -0.1, "C11": -0.1, "C13": -0.56}, "work_function_eV": {"clean": 4.84, "with_it": 4.51}, "d_band_centre_of_the_bonded_atoms_when_clean_eV": -2.06, "largest_move_of_a_slab_atom_Å": 0.33, "wavenumbers_cm-1": "443i 119 129 160 246 254 272 337 343 378 490 504 611 635 697 725 744 781 800 867 879 897 924 930 974 998 1008 1042 1074 1144 1213 1216 1271 1407 1744 2076 2085 2926 2987 2991 3000 3049", "structure_Å": "Si1 0.00 0.00 1.89; H2 -1.15 1.02 0.60; H3 -1.26 -0.64 2.41; H4 0.03 1.41 2.42; C5 1.60 -0.76 2.58; H6 1.59 -0.77 3.68; C7 1.91 -2.19 2.04; H8 1.75 -2.98 2.78; C9 3.32 -2.09 1.54; H10 3.98 -2.97 1.51; C11 3.80 -0.78 1.55; H12 4.86 -0.52 1.52; C13 2.74 0.17 2.06; H14 3.11 0.90 2.80; Rh(s) 0.39 -0.31 -0.51; Rh(s) -1.62 1.66 -0.83; Si(s) 1.08 -2.47 0.32; Rh(s) 3.14 -1.27 -0.68; Si(s) 2.43 0.93 0.28"}}, "doubts": ["Some of these results are doubtful; see the notes after them."], "notes_on_the_results": {"doubts": ["cyclo[CH(SiH3)CHCHCHCH]* has a pose 0.12 eV lower in rev-vdW-DF2 that counts as broken, though its Si–H distance is only 1.97 Å, so its energy depends on where a bond is taken to end.", "On PET-MAD the molecule broke as it landed in 25 of 112 tries, so it probably also has a faster way to split than this one."]}, "run_times": ["a search for a fragment's poses with the learned potential PET-MAD (110 atoms): 1,550 s on 16 vCPUs (Intel Xeon).", "a search for a step's saddles with the learned potential PET-MAD (110 atoms): 1,185 s on 16 vCPUs (AMD EPYC).", "rev-vdW-DF2 search for a saddle and its ends in our DFT code, with the learned potential PET-MAD choosing the steps, 2 runs (110 atoms): 450 to 534 s each on 16 vCPUs (AMD EPYC, Intel Xeon).", "rev-vdW-DF2 relaxation of a slab in our DFT code (96 atoms): 34 s on 16 vCPUs (AMD EPYC).", "rev-vdW-DF2 single point on a slab in our DFT code, with a search for lower electronic states, 3 runs (96 to 110 atoms): 30 to 275 s each on 16 vCPUs (AMD EPYC).", "r²SCAN+rVV10 single point on a slab in our DFT code, with a search for lower electronic states, 2 runs (96 to 110 atoms): 138 to 173 s each on 16 vCPUs (AMD EPYC).", "optB88-vdW single point on a slab in our DFT code, with a search for lower electronic states, 2 runs (96 to 110 atoms): 26 to 108 s each on 16 vCPUs (AMD EPYC, Intel Xeon).", "RPBE single point on a slab in our DFT code, with a search for lower electronic states, 2 runs (96 to 110 atoms): 19 to 24 s each on 16 vCPUs (AMD EPYC).", "searches for saddles and their ends with a learned potential, and not DFT (110 atoms): 33 s on one shared H100.", "rev-vdW-DF2 force constants of an adsorbate by finite differences in our DFT code, 3 runs (110 atoms): 574 to 1,436 s each on 16 vCPUs (AMD EPYC, Intel Xeon)."]}